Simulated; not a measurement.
{"formula": "Ca5Mg4", "space_group": "C2/m", "property": "plasma frequency and Fermi velocity", "method": {"name": "r²SCAN", "program": "The DFT code and BoltzTraP2 26.3.1", "known_error": "In our tests on 28 metals, its plasma frequencies missed the measured ones by 13% in the median and were mostly too high, most of all in the magnets Fe and FeSn, at 1.7 and 2.6 times the measured."}, "notes": ["BoltzTraP2 interpolated the bands from 4778 irreducible k-points. The sums over the Fermi surface are at 300 K, without spin–orbit coupling. The plasma frequency is Drude's, unscreened. All electrons are taken to have one mean free path λ, which isn't calculated. Correlations that make electrons heavier are left out."], "values": {"plasma_frequency_eV": 4.02, "rms_fermi_velocity_1e5_m_per_s": 4.92, "resistivity_times_mean_free_path_1e-16_ohm_m2": 16.5, "lowest_plasma_frequency_eV": 3.68, "highest_plasma_frequency_eV": 4.46, "resistivity_times_mean_free_path_along_best_axis_1e-16_ohm_m2": 13.4, "resistivity_times_mean_free_path_along_worst_axis_1e-16_ohm_m2": 19.4}, "structure": {"cell": {"a": 12.21, "b": 5.747, "c": 10.281, "beta": 124.89}, "sites": [["Ca", "2a", 0, 0, 0], ["Ca", "4i", 0.1261, 0, 0.4433], ["Ca", "4i", 0.2442, 0, 0.8768], ["Mg", "4i", 0.3554, 0, 0.3477], ["Mg", "4i", 0.464, 0, 0.7687]], "relaxed_in": "r²SCAN", "starting_structure": "a calculated one from the Alexandria database"}, "ground_state": {"method": "r²SCAN", "program": "dft", "energy_above_hull_meV_per_atom": 47, "magnetic_order": "none"}, "notes_on_the_results": {"notes": ["The plasma frequency is 4.46 eV at 13° from a, 3.88 along b and 3.68 at 13° from the normal to the ab plane, with a root mean square of 4.02. On their own k-mesh, these sums have 0.84 states per eV and atom at the Fermi level.", "The resistivity times λ is 13.4 × 10⁻¹⁶ Ω m² at 13° from a, 17.8 along b and 19.4 at 13° from the normal to the ab plane, with a harmonic mean of 16.5."]}, "run_times": {"this_property": ["r²SCAN single point with band energies, 10 runs (9 atoms, 192 k-points): from 8 s (bands at 78 k-points) to 51 s (bands at 2,389 k-points) on 16 vCPUs (AMD EPYC), summing to 3.8 min.", "BoltzTraP2, band interpolation and Boltzmann transport, 4 runs (9 atoms): from 3 s (7 bands, 78 irreducible k-points) to 12 s (8 bands, 1,614 irreducible k-points) on 4 vCPUs (Intel Xeon), summing to 25 s.", "BoltzTraP2, band interpolation and Boltzmann transport (9 atoms, 8 bands, 4,778 irreducible k-points): 48 s on 32 vCPUs (Intel Xeon).", "Together these used 88 vCPU-minutes."]}}